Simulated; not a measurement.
{"formula": "Sr2CoO2Br2", "space_group": "I4/mmm", "property": "magnetic ordering temperature, exchange couplings and magnons", "method": {"name": "r²SCAN linear response, with a classical Monte Carlo", "program": "The DFT code and UppASD 6.0.2"}, "notes": ["The spins are turned slightly, with all the electrons free to relax, and the energy is mapped on E = −Σ J e·e over pairs of unit vectors, so a positive J favours parallel spins.", "The magnons are from linear spin-wave theory without anisotropy.", "The response leaves out the U with which the crystal was relaxed.", "The Curie–Weiss temperature is much rougher than an ordering temperature, and can have the wrong sign where couplings compete.", "A coupling's neighbours are the number of such pairs that an atom of its first site has, on average.", "With the same couplings, quantum spins S would have mean-field and Curie–Weiss temperatures (S + 1)/S times as large as these classical ones.", "The remaining notes are on the crystal's structure and ground state.", "In our tests on oxides, the gap in r²SCAN with a U missed measured ones by 0.5 eV on average, and was about as often too wide as too narrow.", "r²SCAN+U+rVV10 can choose the wrong magnetic order, or give one to a crystal that really has none."], "caution": "Some of these results are doubtful; see the notes after them.", "structure": {"cell": {"a": 4.075, "c": 16.321}, "sites": [["Sr", "4e", 0, 0, 0.401], ["Co", "2a", 0, 0, 0], ["O", "4c", 0, 0.5, 0], ["Br", "4e", 0, 0, 0.1777]], "relaxed_in": "r²SCAN+U+rVV10 (U = 2.3 eV on Co)", "starting_structure": "a calculated one from the Materials Project"}, "values": {"neel_temperature_K": 156, "mean_field_temperature_K": 342, "curie_weiss_temperature_K": -287, "model_keeps_the_order": true, "magnon_bandwidth_meV": 66, "fastest_magnon_speed_km_per_s": 28, "slowest_magnon_speed_km_per_s": 0.31, "mean_spins_with_what_they_induce_μB": {"Co": 2.86}, "chief_couplings": [{"pair": "Co–Co", "distance_Å": 4.07, "neighbours": 4, "spins": "opposed", "J_meV": -19.8}, {"pair": "Co–Co", "distance_Å": 5.76, "neighbours": 4, "spins": "parallel", "J_meV": 1.6}, {"pair": "Co–Co", "distance_Å": 9.11, "neighbours": 8, "spins": "opposed", "J_meV": -0.3}]}, "ground_state": {"method": "r²SCAN+U+rVV10", "program": "dft", "energy_above_hull_meV_per_atom": 0, "magnetic_order": "antiferromagnetic"}, "notes_on_the_results": {"notes": ["In this calculation it is an insulator.", "All of one atom's couplings add up to: Co +88.4 meV. In such a sum each counts as positive where it favours this order. The model fades them out between 7 and 14 Å, and each sum is of the faded ones, though the chief couplings are given whole. In the model, parallel spins lie 81 meV per spin above this order, with the structure held.", "In the model this order is stable against every small turn, so no spiral, canting or other order lies lower.", "In one direction its order has next to no stiffness, since its layers or chains are hardly coupled or since couplings cancel, and a lone layer or chain of such spins never quite orders. So the Monte Carlo's figure is only an estimate: the temperature at which the order spreads across the finite sample that was simulated, or across one of its layers. Whether and where the real crystal orders would depend on its anisotropy and on quantum fluctuations, which are left out.", "The response is on a k-mesh of 75 points, with a smearing of 0.05 eV.", "The remaining notes are on the crystal's structure and ground state.", "The crystal's strongest bonds, judged by their lengths, formed layers before its relaxation, and now form a three-dimensional network."]}, "run_times": {"this_property": ["r²SCAN single point (14 atoms, 75 k-points, spin-polarised, light settings): 30 s on 4 vCPUs (AMD EPYC).", "r²SCAN single point with exchange couplings (14 atoms, 75 k-points, spin-polarised): 84 s on 16 vCPUs (Intel Xeon).", "UppASD, classical Heisenberg Monte Carlo temperature scan with the model's ground state and spin waves (2 spins and 84 couplings per cell, supercells of some thousands of spins): 2.5 min on 2 vCPUs (AMD EPYC).", "Together these used 29 vCPU-minutes."]}}